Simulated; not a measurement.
{"formula": "C14H10O2", "space_group": "P-1", "property": "effective masses", "method": {"name": "r²SCAN+rVV10 without spin–orbit coupling or phonons, as the bare bands' conductivity masses, averaged over each edge's carriers at 300 K", "program": "The DFT code and BoltzTraP2 26.3.1"}, "notes": ["A carrier's mass is the harmonic mean over directions.", "The distance to the next band is the least at one k-point, among the states within 0.1 eV of the edge.", "A density-of-states mass gives the effective density of states at 300 K, and can lie under the conductivity mass where a band isn't parabolic.", "Values are capped at 50 mₑ. A heavier mass is only rough, and the interpolation's noise can make it far too light.", "Coordinates of k are in the reciprocal axes of the conventional cell."], "caution": "Some of these results are doubtful; see the notes after them.", "structure": {"cell": {"a": 7.22, "b": 8.796, "c": 9.162, "alpha": 68.99, "beta": 84.75, "gamma": 61.31}, "sites": [["C", "2i", 0.1917, 0.3566, 0.2246], ["C", "2i", 0.2229, 0.1788, 0.3482], ["C", "2i", 0.2315, 0.2585, 0.5949], ["C", "2i", 0.2322, 0.1484, 0.5071], ["C", "2i", 0.2431, 0.0323, 0.3052], ["C", "2i", 0.2453, 0.1387, 0.7743], ["C", "2i", 0.253, 0.9793, 0.6186], ["C", "2i", 0.258, -0.0332, 0.7766], ["C", "2i", 0.2642, 0.867, 0.4137], ["C", "2i", 0.268, 0.8357, 0.5762], ["C", "2i", 0.2731, 0.8097, 0.8974], ["C", "2i", 0.2833, 0.6765, 0.7001], ["C", "2i", 0.2839, 0.6667, 0.8541], ["C", "2i", 0.28, 0.7897, 0.0659], ["H", "2i", 0.0417, 0.4731, 0.2317], ["H", "2i", 0.148, 0.91, 0.0848], ["H", "2i", 0.1912, 0.3497, 0.1081], ["H", "2i", 0.2733, 0.6651, 0.1417], ["H", "2i", 0.2398, 0.055, 0.1808], ["H", "2i", 0.2789, 0.7585, 0.3756], ["H", "2i", 0.2911, 0.5628, 0.6736], ["H", "2i", 0.294, 0.5436, 0.9467], ["H", "2i", 0.3176, 0.3858, 0.241], ["H", "2i", 0.4257, 0.7823, 0.1016], ["O", "2i", 0.2269, 0.4079, 0.5502], ["O", "2i", 0.244, 0.19, 0.8814]], "relaxed_in": "r²SCAN+rVV10", "starting_structure": "a measured one from the Crystallography Open Database"}, "values": {"electron_mass_mₑ": 15, "electron_masses_by_direction_mₑ": {"at 16° from b": 9.7, "at 25° from the normal to the bc plane": 18, "at 18° from [10−1]": 29}, "electron_density_of_states_mass_mₑ": 11, "effective_density_of_conduction_states_at_300_K_per_cm3": 9.1e+20, "conduction_bottom_at": "zone-boundary point k = (0.5, 0, −0.5)", "distance_to_the_next_conduction_band_eV": 0.0, "hole_mass_mₑ": 11, "hole_masses_by_direction_mₑ": {"at 15° from [011]": 5.7, "at 13° from [01−1]": 10, "at 6° from the normal to the bc plane": "over 50"}, "hole_density_of_states_mass_mₑ": 12, "effective_density_of_valence_states_at_300_K_per_cm3": 1e+21, "valence_top_at": "zone-boundary point k = (0, 0.5, 0.5)", "distance_to_the_next_valence_band_eV": 0.0}, "ground_state": {"method": "r²SCAN+rVV10", "program": "dft", "energy_above_hull_meV_per_atom": 193, "magnetic_order": "none"}, "notes_on_the_results": {"notes": ["Holes, whose edge lies at the zone-boundary point k = (0, 0.5, 0.5): 5.71 mₑ at 15° from [011], 10.0 at 13° from [01−1] and 170 at 6° from the normal to the bc plane, with a harmonic mean of 10.7. Their density-of-states mass, with all bands and valleys, is 11.8 mₑ. At the edge's own wavevector, the next band lies 0.03 eV lower. Among the states within 0.1 eV of the edge, that vertical distance falls to zero.", "HSE06 puts the valence top at zone-boundary point k = (0.5, 0.5, 0), so the holes' masses may differ from these.", "The remaining notes are on the crystal's structure and ground state.", "The crystal's relaxation moved far from the starting structure.", "Its volume ends 10% smaller and its cell's c ends 7% shorter than in the measured structure from which it began. The calculation leaves out thermal and zero-point expansion.", "In our tests on crystals of molecules, so narrow a gap in r²SCAN+rVV10 was typically 25 to 40% narrower than HSE06's, which may itself be too narrow."], "on_the_method": {"known_error": "We have no test on crystals of molecules or on bands as narrow as its electrons' and holes', whose masses depend strongly on the functional, and whose real carriers often hop as small polarons."}}, "run_times": {"this_property": ["r²SCAN+rVV10 single point with band energies, 5 runs (52 atoms, 24 k-points): from 18 s (bands at 61 k-points) to 89 s (bands at 320 k-points) on 16 vCPUs, summing to 3.4 min.", "BoltzTraP2, band interpolation and Boltzmann transport (52 atoms, 6 bands, 496 irreducible k-points): 5 s on 4 vCPUs (AMD EPYC).", "Together these used 55 vCPU-minutes."]}}